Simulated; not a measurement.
{"formula": "CaLaAgAu", "space_group": "F-43m", "property": "plasma frequency and Fermi velocity", "method": {"name": "r²SCAN", "program": "The DFT code and BoltzTraP2 26.3.1", "known_error": "In our tests on 28 metals, its plasma frequencies missed the measured ones by 13% in the median and were mostly too high, most of all in the magnets Fe and FeSn, at 1.7 and 2.6 times the measured."}, "notes": ["BoltzTraP2 interpolated the bands from 172 irreducible k-points. The sums over the Fermi surface are at 300 K, without spin–orbit coupling. The plasma frequency is Drude's, unscreened. All electrons are taken to have one mean free path λ, which isn't calculated. Correlations that make electrons heavier are left out."], "structure": {"cell": {"a": 7.43}, "sites": [["Ca", "4a", 0, 0, 0], ["La", "4b", 0.5, 0.5, 0.5], ["Ag", "4c", 0.25, 0.25, 0.25], ["Au", "4d", 0.75, 0.75, 0.75]], "relaxed_in": "r²SCAN", "starting_structure": "a calculated one from the Alexandria database"}, "values": {"plasma_frequency_eV": 4.56, "rms_fermi_velocity_1e5_m_per_s": 5.33, "resistivity_times_mean_free_path_1e-16_ohm_m2": 13.1}, "ground_state": {"method": "r²SCAN", "program": "dft", "energy_above_hull_meV_per_atom": 16, "magnetic_order": "none"}, "notes_on_the_results": {"notes": ["On their own k-mesh, these sums have 0.72 states per eV and atom at the Fermi level."]}, "run_times": {"this_property": ["r²SCAN single point with band energies, 5 runs (4 atoms, 432 k-points): from 9 s (bands at 35 k-points) to 26 s (bands at 320 k-points) on 4 vCPUs (AMD EPYC), summing to 90 s.", "BoltzTraP2, band interpolation and Boltzmann transport, 3 runs (4 atoms, 3 bands): from 6 s (35 irreducible k-points) to 6 s (172 irreducible k-points) on 4 vCPUs (AMD EPYC), summing to 18 s.", "Together these used 7.2 vCPU-minutes."]}}